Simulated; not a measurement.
{"material": "amorphous Hf₀.₉Tb₀.₁O₁.₉₅ on monolayer WSe₂", "family": "amorphous insulators on monolayer channels", "design": {"channel": "WSe2", "host": "Hf", "guest": "Tb", "share": 0.1, "nitrogen": 0}, "what": "one periodic stack of amorphous Hf₀.₉Tb₀.₁O₁.₉₅ and monolayer WSe₂, with two interfaces", "formula": "Hf36Tb4W12H8O82Se24", "method": "A stack is periodic, with one perfect trigonal prismatic sheet of 12 formula units between the two faces of a film of the insulator. The film was melted and quenched alone by the learned potential PET-MAD, with every mass set to 25 u, and four hydrogens on each face, which extra anions balance (two H₂O in an oxide). Restraints kept it within 21 Å, the anions apart, and each hydrogen on an anion near its face. That potential, with D3's dispersion, laid the sheet on the film and set the stack's height. Then r²SCAN+rVV10 relaxed its atoms for up to about eight steps at Γ, and r²SCAN at one other k-point lined up the sheet and the film's middle by the potentials at their atoms. The insulator's edges are medians over 6 cells of the glass alone, which PET-MAD quenched and r²SCAN relaxed. They are from PBE0 with 1/ε∞ of exact exchange, in one snapshot of PET-MAD's zero-point and 300 K vibrations. The sheet is cut from the 2H crystal, as r²SCAN+rVV10 relaxes that. Its edges are the free sheet's in HSE06, each moved as spin–orbit coupling moves r²SCAN's. The code is our DFT code, but for the crystal, the spin–orbit shifts and the glass's ε∞, which are VASP's.", "check_against_measurements": {"summary": "This method failed its check, against 20 barriers for holes by photoemission on MoS₂ and WS₂ of one or more layers. A change of insulator was 1.31 eV off (root mean square), where 0.5 was allowed and predicting no change gives 1.28. The values were 1.0 eV off, and the worst, one each of TiO₂ and ZnO, 2.5 eV. Three changes of channel on silica were 0.95 eV off, against 0.57. Six conduction edges by internal photoemission were from 0.4 eV too low to 1.4 eV too high. These figures are from before hydrogen was tethered to the anions in the melt. The channel's gap, which the barrier for electrons subtracts, is unchecked, as are the density, the permittivity and the bonds.", "properties": {}}, "known_limit": "Where our DFT code holds a lanthanide's 4f shell in the core, it uses pslibrary's PAW files with an added f projector. That projector was set by agreement with VASP, so a repeat in VASP isn't wholly independent.", "caveats": ["The barriers rest on the dipoles of the film's faces, which the potential and the assumed amount of hydrogen set, and the standard errors leave that out. The potential feels no long-range field, and nothing keeps a film unpolarised. So a stack's barriers are for the film's middle, between faces whose own can differ by 2 eV. An insulator that is grown on a sheet may meet it quite differently, and its screening of the sheet's gap isn't included.", "A stack has a gap if r²SCAN gives it over 0.3 eV at its one k-point. The others are averaged in, and the mean is unsound if they are the majority.", "The learned potential treated Tb as Y. DFT has Tb with its 4f shell in the core, so the edges leave out any 4f levels.", "By our own rule, a cell is partly crystallised if its cations' strongest Bragg peak is over half a perfect crystal's. Glassy ones have 0.15 to 0.4 of it, and some lie between.", "The hybrid's gaps of these glasses can miss those of real films by about 2 eV either way. Silica's is 9.9 eV against a measured 8.9 (Afanas'ev and Stesmans, 2000).", "The quick quench leaves defects in some films, such as molecules of water, or silicon with under four anions."], "this_stack": {"electron_barrier_ev": 1.778, "hole_barrier_ev": 2.45, "r2scan_gap_at_one_k_point_ev": 2.305}, "mean_of_all_stacks": {"electron_barrier_ev": 1.515, "hole_barrier_ev": 2.712, "percent_with_a_gap": 100.0}, "partly_crystallised": false, "strongest_bragg_peak_of_the_cations": 0.281, "closest_pair_across_without_hydrogen": {"atoms": "Se–O", "angstrom": 3.18}, "hydrogens_on_no_anion": 0, "oxygens_with_two_or_more_hydrogens": 0, "quench_ps": 13.8, "structure_from_learned_potential": {"lattice_angstrom": [[11.424, 0.0, 0.0], [-5.712, 9.894, 0.0], [0.0, 0.0, 25.885]], "sites_fractional": [["W", 0.1819, 0.6793, 0.0628], ["Se", 0.848, 0.3461, 0.9988], ["Se", 0.8485, 0.3452, 0.1275], ["W", 0.3482, 0.0122, 0.0629], ["Se", 0.015, 0.679, 0.9988], ["Se", 0.0165, 0.6801, 0.1276], ["W", 0.1815, 0.179, 0.0629], ["Se", 0.8493, 0.8465, 0.9985], ["Se", 0.8494, 0.8471, 0.1276], ["W", 0.3471, 0.5113, 0.0623], ["Se", 0.0153, 0.1794, 0.9985], ["Se", 0.0151, 0.1794, 0.1272], ["W", 0.5152, 0.847, 0.0622], ["Se", 0.1812, 0.5122, 0.9983], ["Se", 0.1821, 0.5127, 0.1269], ["W", 0.5145, 0.345, 0.0635], ["Se", 0.182, 0.0125, 0.9985], ["Se", 0.182, 0.0128, 0.1273], ["W", 0.6841, 0.6814, 0.0632], ["Se", 0.3492, 0.3452, 0.9986], ["Se", 0.3477, 0.3462, 0.1271], ["W", 0.8487, 0.0128, 0.0629], ["Se", 0.5157, 0.679, 0.9985], ["Se", 0.5151, 0.6791, 0.1251], ["W", 0.6817, 0.1788, 0.0631], ["Se", 0.3481, 0.8459, 0.9982], ["Se", 0.3487, 0.8455, 0.1269], ["W", 0.8501, 0.5129, 0.0637], ["Se", 0.5153, 0.1795, 0.9989], ["Se", 0.5147, 0.1783, 0.1274], ["W", 0.0155, 0.8463, 0.063], ["Se", 0.6832, 0.514, 0.0009], ["Se", 0.6821, 0.513, 0.1275], ["W", 0.0149, 0.3458, 0.0629], ["Se", 0.6825, 0.0133, 0.9984], ["Se", 0.6811, 0.0117, 0.1271], ["O", 0.2265, 0.2739, 0.5409], ["O", 0.4984, 0.4289, 0.4624], ["O", 0.7679, 0.3929, 0.4271], ["Hf", 0.4489, 0.4598, 0.3868], ["O", 0.2882, 0.1253, 0.4668], ["O", 0.1422, 0.4465, 0.2767], ["Hf", 0.9924, 0.5178, 0.422], ["Hf", 0.5842, 0.8452, 0.4146], ["Hf", 0.6361, 0.1911, 0.7269], ["O", 0.7587, 0.0997, 0.608], ["O", 0.3299, 0.4865, 0.3354], ["Hf", 0.2017, 0.7242, 0.7863], ["O", 0.468, 0.6396, 0.4189], ["O", 0.0094, 0.7049, 0.5677], ["O", 0.8394, 0.5387, 0.6267], ["Hf", 0.2991, 0.4603, 0.5995], ["O", 0.9493, 0.3125, 0.7938], ["Hf", 0.8972, 0.4993, 0.5478], ["Hf", 0.3086, 0.6429, 0.2999], ["Hf", 0.7875, 0.0071, 0.5335], ["O", 0.4148, 0.6831, 0.2384], ["O", 0.9211, 0.6054, 0.4786], ["O", 0.1572, 0.5697, 0.3664], ["O", 0.5245, 0.939, 0.6365], ["Tb", 0.0882, 0.1209, 0.6161], ["O", 0.3479, 0.0259, 0.6239], ["O", 0.5547, 0.5614, 0.8089], ["O", 0.7388, 0.317, 0.5685], ["O", 0.8333, 0.3539, 0.7084], ["O", 0.4543, 0.6754, 0.5248], ["Hf", 0.7314, 0.2139, 0.459], ["O", 0.0355, 0.5931, 0.8339], ["O", 0.68, 0.0703, 0.4042], ["O", 0.445, 0.6487, 0.6227], ["O", 0.0469, 0.5895, 0.7381], ["O", 0.4124, 0.3106, 0.788], ["O", 0.9369, 0.2067, 0.3122], ["Hf", 0.3092, 0.6048, 0.4681], ["Hf", 0.0725, 0.3014, 0.5003], ["O", 0.9816, 0.225, 0.6711], ["O", 0.3055, 0.6132, 0.7778], ["O", 0.0808, 0.9206, 0.3381], ["Hf", 0.9768, 0.81, 0.4981], ["O", 0.6768, 0.2847, 0.7946], ["O", 0.1494, 0.8719, 0.7602], ["Tb", 0.8695, 0.7885, 0.3773], ["Hf", 0.2887, 0.9569, 0.6953], ["Hf", 0.1946, 0.0838, 0.3954], ["O", 0.4814, 0.8004, 0.3387], ["O", 0.1542, 0.6288, 0.4641], ["O", 0.2272, 0.7601, 0.289], ["O", 0.6875, 0.8696, 0.4787], ["Hf", 0.7071, 0.5193, 0.4523], ["O", 0.5974, 0.7749, 0.7056], ["O", 0.9755, 0.6605, 0.3771], ["Tb", 0.0845, 0.6115, 0.6557], ["O", 0.7948, 0.7183, 0.4533], ["O", 0.8958, 0.9406, 0.6521], ["O", 0.8667, 0.7381, 0.7034], ["O", 0.2193, 0.5222, 0.6621], ["O", 0.4178, 0.5009, 0.7202], ["O", 0.0766, 0.9529, 0.5703], ["O", 0.2895, 0.958, 0.3924], ["O", 0.4187, 0.8348, 0.4475], ["O", 0.2099, 0.4065, 0.4372], ["O", 0.4347, 0.128, 0.7256], ["Hf", 0.5665, 0.1136, 0.5853], ["O", 0.1835, 0.0759, 0.6952], ["O", 0.5379, 0.1688, 0.4689], ["O", 0.282, 0.4245, 0.8705], ["O", 0.2698, 0.305, 0.6441], ["O", 0.717, 0.0742, 0.7176], ["O", 0.7052, 0.5192, 0.5349], ["O", 0.1981, 0.3007, 0.7559], ["O", 0.8931, 0.1372, 0.464], ["O", 0.0206, 0.9341, 0.4368], ["Hf", 0.6312, 0.4175, 0.6112], ["O", 0.6153, 0.3867, 0.8928], ["O", 0.1845, 0.8714, 0.4975], ["Hf", 0.8911, 0.4494, 0.7787], ["Hf", 0.7082, 0.9433, 0.6636], ["Hf", 0.8987, 0.7579, 0.6217], ["O", 0.3113, 0.8364, 0.8427], ["Hf", 0.2096, 0.8813, 0.576], ["Hf", 0.5986, 0.408, 0.8193], ["Hf", 0.8554, 0.2847, 0.6384], ["O", 0.975, 0.1574, 0.5555], ["O", 0.8321, 0.8002, 0.5502], ["Hf", 0.1245, 0.3717, 0.3546], ["Hf", 0.3727, 0.9826, 0.4642], ["O", 0.1001, 0.8262, 0.6551], ["Hf", 0.3502, 0.4646, 0.8004], ["O", 0.6485, 0.5499, 0.3787], ["O", 0.4748, 0.4625, 0.5719], ["O", 0.4876, 0.2407, 0.5699], ["O", 0.9969, 0.441, 0.5997], ["O", 0.7651, 0.5342, 0.7791], ["Hf", 0.0131, 0.9145, 0.7275], ["Hf", 0.623, 0.6661, 0.5557], ["O", 0.2045, 0.482, 0.5351], ["Hf", 0.0005, 0.2115, 0.7478], ["Hf", 0.1567, 0.8002, 0.3498], ["Hf", 0.3938, 0.2822, 0.5144], ["Hf", 0.385, 0.6546, 0.7021], ["O", 0.3082, 0.7916, 0.7132], ["Hf", 0.3519, 0.2796, 0.7117], ["O", 0.6566, 0.8527, 0.5844], ["O", 0.6843, 0.6355, 0.6257], ["Hf", 0.4419, 0.7989, 0.58], ["O", 0.6694, 0.0844, 0.5211], ["O", 0.638, 0.2315, 0.6501], ["O", 0.3474, 0.2627, 0.3729], ["O", 0.7692, 0.9095, 0.3691], ["O", 0.9487, 0.0208, 0.7639], ["Hf", 0.874, 0.1077, 0.3848], ["Tb", 0.6521, 0.6062, 0.7223], ["O", 0.5497, 0.3933, 0.6833], ["O", 0.2511, 0.7338, 0.5994], ["O", 0.9359, 0.3772, 0.4944], ["O", 0.9489, 0.3271, 0.3936], ["O", 0.0779, 0.173, 0.3818], ["O", 0.4114, 0.9473, 0.5426], ["H", 0.0597, 0.4345, 0.2619], ["H", 0.9562, 0.163, 0.2844], ["H", 0.4507, 0.6743, 0.2061], ["H", 0.5335, 0.8651, 0.3123], ["H", 0.3614, 0.8957, 0.8702], ["H", 0.2197, 0.3888, 0.8985], ["H", 0.039, 0.596, 0.8709], ["H", 0.6064, 0.4387, 0.9201]]}, "structure_after_r2scan": {"lattice_angstrom": [[11.424, 0.0, 0.0], [-5.712, 9.894, 0.0], [0.0, 0.0, 25.885]], "sites_fractional": [["W", 0.2494, 0.6986, 0.069], ["Se", 0.9155, 0.3652, 0.0042], ["Se", 0.9162, 0.3652, 0.1334], ["W", 0.4161, 0.0317, 0.0689], ["Se", 0.0829, 0.6986, 0.0044], ["Se", 0.083, 0.6986, 0.1337], ["W", 0.2493, 0.1986, 0.0689], ["Se", 0.9159, 0.8651, 0.0044], ["Se", 0.9162, 0.8656, 0.1336], ["W", 0.4151, 0.5315, 0.069], ["Se", 0.0826, 0.1984, 0.0043], ["Se", 0.0826, 0.1988, 0.1333], ["W", 0.5819, 0.8652, 0.069], ["Se", 0.2493, 0.5321, 0.0042], ["Se", 0.2479, 0.531, 0.1334], ["W", 0.5819, 0.3647, 0.069], ["Se", 0.2492, 0.0317, 0.0044], ["Se", 0.2494, 0.0318, 0.1334], ["W", 0.7494, 0.6993, 0.0691], ["Se", 0.4155, 0.3653, 0.0043], ["Se", 0.4155, 0.365, 0.1336], ["W", 0.9158, 0.0318, 0.0688], ["Se", 0.5822, 0.6984, 0.0046], ["Se", 0.5824, 0.6985, 0.1333], ["W", 0.749, 0.1987, 0.0689], ["Se", 0.4158, 0.8651, 0.0043], ["Se", 0.4155, 0.8653, 0.1337], ["W", 0.9166, 0.532, 0.069], ["Se", 0.5825, 0.1986, 0.0043], ["Se", 0.5823, 0.1983, 0.1335], ["W", 0.0824, 0.865, 0.069], ["Se", 0.7498, 0.5327, 0.0051], ["Se", 0.7493, 0.5318, 0.1334], ["W", 0.0824, 0.3652, 0.0686], ["Se", 0.7488, 0.0318, 0.0045], ["Se", 0.7491, 0.0319, 0.1334], ["O", 0.2116, 0.2614, 0.5367], ["O", 0.4808, 0.416, 0.4565], ["O", 0.743, 0.3721, 0.4263], ["Hf", 0.4302, 0.4716, 0.387], ["O", 0.2701, 0.1263, 0.4605], ["O", 0.1192, 0.4402, 0.2827], ["Hf", 0.9783, 0.5099, 0.4189], ["Hf", 0.5664, 0.8533, 0.416], ["Hf", 0.6209, 0.2001, 0.7181], ["O", 0.7622, 0.0885, 0.6052], ["O", 0.3301, 0.506, 0.3311], ["Hf", 0.1858, 0.7189, 0.7831], ["O", 0.4597, 0.646, 0.4185], ["O", 0.9833, 0.695, 0.5629], ["O", 0.8164, 0.5266, 0.6201], ["Hf", 0.2794, 0.4581, 0.594], ["O", 0.9314, 0.3062, 0.7902], ["Hf", 0.877, 0.4884, 0.542], ["Hf", 0.2842, 0.6458, 0.3008], ["Hf", 0.7687, 0.9948, 0.5348], ["O", 0.3907, 0.685, 0.2371], ["O", 0.8964, 0.5942, 0.4734], ["O", 0.1589, 0.5806, 0.3714], ["O", 0.5112, 0.9465, 0.632], ["Tb", 0.0771, 0.1169, 0.6129], ["O", 0.322, 0.0189, 0.619], ["O", 0.5385, 0.5579, 0.8062], ["O", 0.7155, 0.2961, 0.5485], ["O", 0.8236, 0.3589, 0.7029], ["O", 0.4266, 0.6722, 0.5232], ["Hf", 0.7089, 0.2113, 0.4724], ["O", 0.022, 0.5812, 0.8314], ["O", 0.6563, 0.0722, 0.4091], ["O", 0.4157, 0.644, 0.6215], ["O", 0.0286, 0.5905, 0.7358], ["O", 0.4021, 0.3083, 0.7845], ["O", 0.9844, 0.1673, 0.324], ["Hf", 0.2869, 0.6083, 0.4646], ["Hf", 0.0583, 0.2806, 0.4924], ["O", 0.9741, 0.2207, 0.6707], ["O", 0.2852, 0.6046, 0.776], ["O", 0.0497, 0.9173, 0.3372], ["Hf", 0.949, 0.7963, 0.4948], ["O", 0.6598, 0.2845, 0.7878], ["O", 0.1338, 0.8684, 0.7561], ["Tb", 0.8363, 0.7793, 0.3739], ["Hf", 0.2694, 0.9495, 0.6912], ["Hf", 0.1568, 0.0783, 0.3965], ["O", 0.4581, 0.8057, 0.34], ["O", 0.126, 0.6222, 0.4672], ["O", 0.1979, 0.7582, 0.2879], ["O", 0.6574, 0.8478, 0.4816], ["Hf", 0.6883, 0.5069, 0.4468], ["O", 0.574, 0.7687, 0.7037], ["O", 0.9525, 0.6519, 0.3748], ["Tb", 0.0552, 0.5976, 0.6523], ["O", 0.7661, 0.7061, 0.4518], ["O", 0.8797, 0.9342, 0.6503], ["O", 0.8463, 0.7286, 0.6992], ["O", 0.1917, 0.5098, 0.6602], ["O", 0.399, 0.4935, 0.7176], ["O", 0.0513, 0.94, 0.5695], ["O", 0.2633, 0.9598, 0.3903], ["O", 0.3913, 0.8314, 0.4454], ["O", 0.2205, 0.4213, 0.4327], ["O", 0.4181, 0.1265, 0.7175], ["Hf", 0.532, 0.1123, 0.578], ["O", 0.1658, 0.0714, 0.6922], ["O", 0.5032, 0.1631, 0.4851], ["O", 0.2626, 0.4108, 0.8672], ["O", 0.2623, 0.3068, 0.6401], ["O", 0.7011, 0.0813, 0.7101], ["O", 0.685, 0.5125, 0.5294], ["O", 0.1836, 0.2924, 0.7544], ["O", 0.8451, 0.1318, 0.4698], ["O", 0.9912, 0.9201, 0.4342], ["Hf", 0.6126, 0.4283, 0.6087], ["O", 0.6002, 0.3891, 0.8923], ["O", 0.158, 0.8686, 0.4937], ["Hf", 0.8756, 0.4451, 0.7753], ["Hf", 0.6853, 0.9354, 0.6608], ["Hf", 0.8769, 0.7553, 0.6178], ["O", 0.2932, 0.8318, 0.8398], ["Hf", 0.1831, 0.868, 0.573], ["Hf", 0.5861, 0.4071, 0.8184], ["Hf", 0.8441, 0.2693, 0.6365], ["O", 0.9639, 0.1457, 0.5498], ["O", 0.814, 0.8058, 0.5461], ["Hf", 0.1352, 0.3607, 0.3569], ["Hf", 0.3428, 0.9772, 0.4627], ["O", 0.0784, 0.8178, 0.6523], ["Hf", 0.3338, 0.4584, 0.798], ["O", 0.6282, 0.5459, 0.3746], ["O", 0.4556, 0.4676, 0.5632], ["O", 0.4649, 0.249, 0.575], ["O", 0.9706, 0.4257, 0.595], ["O", 0.7537, 0.5355, 0.7801], ["Hf", 0.9938, 0.907, 0.7231], ["Hf", 0.6051, 0.6691, 0.5441], ["O", 0.1825, 0.4651, 0.5289], ["Hf", 0.9867, 0.2045, 0.7468], ["Hf", 0.13, 0.7998, 0.3488], ["Hf", 0.3836, 0.279, 0.5119], ["Hf", 0.3597, 0.6432, 0.6989], ["O", 0.2936, 0.7877, 0.7107], ["Hf", 0.336, 0.275, 0.7085], ["O", 0.6313, 0.8383, 0.5849], ["O", 0.6639, 0.6329, 0.6182], ["Hf", 0.424, 0.7996, 0.5782], ["O", 0.6251, 0.0452, 0.5244], ["O", 0.6364, 0.2342, 0.6396], ["O", 0.2689, 0.271, 0.3659], ["O", 0.7495, 0.9148, 0.3736], ["O", 0.9313, 0.0123, 0.7614], ["Hf", 0.8529, 0.1143, 0.3912], ["Tb", 0.6331, 0.6046, 0.7228], ["O", 0.5428, 0.3928, 0.683], ["O", 0.2289, 0.7253, 0.5987], ["O", 0.9261, 0.374, 0.4879], ["O", 0.947, 0.3269, 0.3845], ["O", 0.0466, 0.1733, 0.4205], ["O", 0.3758, 0.9327, 0.5398], ["H", 0.033, 0.4218, 0.2693], ["H", 0.9855, 0.1312, 0.2906], ["H", 0.4521, 0.6579, 0.224], ["H", 0.5066, 0.8751, 0.3145], ["H", 0.323, 0.8941, 0.868], ["H", 0.2161, 0.3647, 0.8978], ["H", 0.0354, 0.5683, 0.8671], ["H", 0.6406, 0.4468, 0.9216]]}, "definitions": "The barrier for holes is the channel's valence edge less the insulator's, and that for electrons is the insulator's conduction edge less the channel's. By our own rule, the glass's valence edge passes over one filled level for every 20 anions, which in oxides usually puts it 0.2 to 0.7 eV under the highest, and with nitrogen can put it further. Its conduction edge passes over up to as many empty levels that are spread over fewer than ten atoms.", "run_times": ["r²SCAN and HSE06 on the channel in our DFT code, 2 runs (3 to 12 atoms): 24 to 45 s each on 16 vCPUs (AMD EPYC, Intel Xeon).", "melt, quench and vibrations of the glass with PET-MAD, 6 runs (106 atoms): 984 to 2,112 s each on 4 vCPUs (AMD EPYC, Intel Xeon).", "r²SCAN relaxation of the glass in our DFT code, 6 runs (106 atoms): 110 to 734 s each on 16 vCPUs (AMD EPYC).", "levels of the glass in our DFT code, once with HSE06 and twice with dielectric-dependent PBE0, 6 runs (106 atoms): 487 to 1,004 s each on 16 vCPUs (AMD EPYC, Intel Xeon).", "melt and quench of the film with PET-MAD, 16 runs (130 atoms): 1,144 to 5,688 s each on 4 vCPUs (AMD EPYC, Intel Xeon).", "relaxation of the sheet on the film with PET-MAD and D3, 16 runs (166 atoms): 250 to 602 s each on 4 vCPUs (AMD EPYC, Intel Xeon).", "r²SCAN+rVV10 relaxation of the stack in our DFT code, 16 runs (166 atoms): 117 to 175 s each on 16 vCPUs (AMD EPYC, Intel Xeon)."]}